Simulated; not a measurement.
{"step": "MoO(NH2)* → Mo(NH)(OH)*", "face": "β-Mo₂N(001)", "about": "Part of a network of reactions for the thermal atomic layer deposition of Mo2N on itself. The slab was cut from the crystal at rev-vdW-DF2's lattice (a = 4.244, c = 7.987 Å), and is 10.3 Å thick, with its lowest 67% of atoms held and Mo and N outermost. In rev-vdW-DF2 it had the lowest surface energy of 12 endings with the film's own formula, of 8 low-index faces that aren't polar, each in its smallest cell. In rev-vdW-DF2's tests of this slab with Cl, CO and an adatom, a finer k-mesh than the energies' moved an energy of adsorption by up to 0.03 eV (1.3%), a wider cell (where the site was the same) by 0.01 eV (0.4%), and more held layers by 0.01 eV (0.6%), where the percentages are of those energies' mean size. In rev-vdW-DF2 3.5% of the bulk crystal's phonon modes are imaginary, down to 125i cm⁻¹, so it may distort, though this slab didn't. By that functional's static energies this ending would take up more N wherever the film is stable, so a lone fragment here binds to a face that would probably be partly covered. Vibrations are taken on a rigid slab, so by the reduced mass the stretch of a bond to one of its N, other than H's, can be a quarter or more too low. The film is taken to be this form of the crystal, though it may grow in another, or be amorphous.", "method": "Plane-wave PAW DFT in our DFT code. rev-vdW-DF2 made the structures and vibrations, from starts that learned potentials proposed, and r²SCAN+rVV10, optB88-vdW and RPBE are single points on those structures. optB88-vdW is close kin to rev-vdW-DF2, so their agreement shows little, and RPBE has no dispersion, so it binds large fragments too weakly. A star marks what is adsorbed. Each fragment is alone in its cell on a clean face, where a film that grows is crowded and rough. Energies are electronic, with no zero-point energy unless they say so. The slab is Mo72N36, with its lowest 72 atoms held, in a cell of 1.08 nm² by 27.5 Å, with a dipole correction. Its k-mesh is 2×2 shifted for structures and 3×3 shifted for energies, which are extrapolated from a Gaussian smearing of 0.2 eV. Each energy had a search for lower electronic states. rev-vdW-DF2's also tested for a magnet, and the other methods have spin only where it found one. Wavenumbers are with the slab held still, so by the reduced mass the stretch of a bond to one of its atoms is too low, by up to about half where that atom is much the lighter. Reactants and products are each at their lowest found, and apart, from runs that aren't among those timed here. Atoms count as bonded within 1.22 times the sum of their covalent radii plus 0.1 Å, and hollows of different stacking aren't told apart.", "search": "The learned potential PET-MAD began 18 scans and 40 guesses with the bonds half made, and refined the lowest, which it also tried at 24 other places. Another learned potential climbed from 32 copies of the lowest tops. DFT tried 2 of the lowest paths, and a lower one may exist. Moves between sites and conformers are taken to be faster than the step. One calculator jumped between all these structures, which is the likely cause of any warning on its trajectory's energy.", "known_errors": ["Against 15 barriers of small molecules on Ru, Rh, Ir and NiAl, derived from measurements (three are those of functionals that match molecular beams, one of them RPBE), the mean absolute error was 0.41 eV (46% of the mean size) in rev-vdW-DF2, 0.50 (55%) in r²SCAN+rVV10, 0.35 (39%) in optB88-vdW and 0.16 (18%) in RPBE. On average rev-vdW-DF2 put the 7 from the gas 0.56 eV (77%) too low, the 5 splittings on the surface 0.29 eV (31%) too low and the 3 recombinations 0.28 eV (22%) too high. In rev-vdW-DF2, 29 differences between them of over 0.2 eV (0.87 on average) were 58% off, and 86% had the right sign. So rev-vdW-DF2 missed our pass mark (0.2 eV and 25%, with differences under 50% off and 85% right in sign). RPBE met it. Trends between faces are barely tested. No measured case had a halogen, a precursor or a large ligand, or was on Mo or a silicide.", "In all 26 whole reactions that were checked against tabulated enthalpies (of metal halides, carbonyls and RuO₄), all four methods put the way from the gaseous precursor to the film too far uphill, by a mean 1.6 to 1.9 eV a molecule (47% to 57% of the mean size). Their spread doesn't show this error, and how it's shared among the steps is unknown.", "A random 162 steps were searched again on PET-MAD alone, about three times as hard and from another seed. In rev-vdW-DF2 its top was over 0.1 eV lower (about 14% of a typical barrier) in 24, and that much higher in 11. Only 10 of the lower ones were converged saddles that lead to the products, and those were at most 0.5 eV lower.", "As a test of the program alone, VASP made r²SCAN+rVV10 single points on the same structures for 1099 steps of smaller fragments without spin. Its barriers differed from our DFT code's by a mean 0.004 eV (0.6% of their mean size), and by at most 0.03."], "outcome": "The top is a saddle that was converged on DFT's forces, with a negative curvature along its mode. DFT relaxations from its two sides gave the structures before and after it. Those could stop at 0.05 eV/Å, so either may be a shelf and no true minimum.", "top_above_the_reactants_eV": {"rev-vdW-DF2": 2.57, "r²SCAN+rVV10": 2.57, "optB88-vdW": 2.61, "RPBE": 2.7, "range": "0.13 eV, 5% of their mean size (0.04 eV without RPBE)"}, "reaction_energy_eV": {"rev-vdW-DF2": 0.6, "r²SCAN+rVV10": 0.63, "optB88-vdW": 0.61, "RPBE": 0.62, "range": "0.03 eV, 5% of their mean size (0.03 eV without RPBE)", "signs": "agree"}, "rates": {"about": "By transition-state theory, at kT/h over the highest in free energy of the top and the two sides, with no tunnelling, diffusion or count of equivalent paths. Where two fragments meet, a constant is per site, and is to be multiplied by both coverages. The adsorbate's atoms vibrate harmonically on a rigid slab, with imaginary modes and those under 50 cm⁻¹ raised to that, which understates the entropy of what is loosely bound.", "°C": [200, 300, 400], "forward": {"rev-vdW-DF2_zero_point_change_to_the_top_eV": -0.15, "rev-vdW-DF2_prefactor_over_the_top_at_300_°C_per_s": "6.5e+12", "log10_rate_constant_per_s": {"rev-vdW-DF2": [-13.0, -8.5, -5.3], "r²SCAN+rVV10": [-13.0, -8.5, -5.3], "optB88-vdW": [-13.5, -8.8, -5.6], "RPBE": [-14.4, -9.6, -6.3], "range": [1.4, 1.1, 1.0], "range_without_RPBE": [0.5, 0.3, 0.3]}}, "backward": {"rev-vdW-DF2_zero_point_change_to_the_top_eV": -0.1, "rev-vdW-DF2_prefactor_over_the_top_at_300_°C_per_s": "3.3e+12", "log10_rate_constant_per_s": {"rev-vdW-DF2": [-7.4, -3.9, -1.5], "r²SCAN+rVV10": [-7.2, -3.7, -1.3], "optB88-vdW": [-7.8, -4.2, -1.8], "RPBE": [-8.6, -4.9, -2.3], "range": [1.4, 1.2, 1.0], "range_without_RPBE": [0.6, 0.5, 0.5]}}}, "in_rev-vdW-DF2": {"apart": {"MoO(NH2)*": "Mo to 4 Mo; N to 1 Mo; O to 1 Mo", "Mo(NH)(OH)*": "Mo to 4 Mo; N to 1 Mo; O to 1 Mo"}, "along_the_path": {"before": {"eV_against_the_top_on_the_structures_mesh": -1.51, "parting_N2–H4_Å": 1.03, "forming_H4–O5_Å": 3.16, "bonded": "Mo to 4 Mo; N to 1 Mo; O to 1 Mo"}, "top": {"eV_against_the_top_on_the_structures_mesh": 0.0, "parting_N2–H4_Å": 1.4, "forming_H4–O5_Å": 1.15, "bonded": "Mo to 5 Mo and 1 N; N to 1 Mo; O to 1 Mo"}, "after": {"eV_against_the_top_on_the_structures_mesh": -0.18, "parting_N2–H4_Å": 2.19, "forming_H4–O5_Å": 0.98, "bonded": "Mo to 5 Mo and 1 N; N to 1 Mo; O to 1 Mo"}}, "at_the_top": {"bonds_to_the_slab_Å": {"Mo1–Mo(s)": [2.36, 2.56, 2.68, 2.9, 3.14], "Mo1–N(s)": [2.55], "N2–Mo(s)": [1.98], "O5–Mo(s)": [2.04]}, "own_bonds_Å": {"Mo1–N2": 2.28, "N2–H3": 1.03, "Mo1–O5": 2.07, "H4–O5": 1.15}, "bader_charge_e": -0.69, "bader_charges_e": {"Mo1": 0.69, "N2": -1.19, "H3": 0.35, "H4": 0.55, "O5": -1.09}, "work_function_eV": {"clean": 4.15, "with_it": 4.27}, "d_band_centre_of_the_bonded_atoms_when_clean_eV": -0.33, "largest_move_of_a_slab_atom_Å": 0.36, "wavenumbers_cm-1": "1116i 127 150 185 227 246 327 537 546 579 644 759 1267 1609 3361", "structure_Å": "Mo1 0.00 0.00 1.07; N2 -1.69 -1.37 1.76; H3 -1.42 -2.14 2.38; H4 -2.00 -0.05 2.09; O5 -1.65 1.01 1.82; Mo(s) -0.58 -0.11 -2.02; Mo(s) 1.01 1.58 -0.36; Mo(s) -2.05 -1.65 -0.17; N(s) 2.32 -0.16 0.01; Mo(s) 1.00 -1.97 -0.23; Mo(s) -2.02 1.25 -0.17"}}, "run_times": ["a search for a fragment's poses with the learned potential PET-MAD (113 atoms): 949 s on 16 vCPUs (Intel Xeon).", "a search for a step's saddles with the learned potential PET-MAD (113 atoms): 1,504 s on 16 vCPUs (AMD EPYC).", "rev-vdW-DF2 search for a saddle and its ends in our DFT code, with the learned potential PET-MAD choosing the steps, 2 runs (113 atoms): 943 to 1,658 s each on 16 vCPUs (Intel Xeon).", "rev-vdW-DF2 relaxation of a slab in our DFT code (108 atoms): 56 s on 16 vCPUs (AMD EPYC).", "rev-vdW-DF2 single point on a slab in our DFT code, with a search for lower electronic states, 3 runs (108 to 113 atoms): 31 to 1,487 s each on 16 vCPUs (AMD EPYC, Intel Xeon).", "r²SCAN+rVV10 single point on a slab in our DFT code, with a search for lower electronic states, 2 runs (108 to 113 atoms): 227 to 497 s each on 16 vCPUs (AMD EPYC, Intel Xeon).", "optB88-vdW single point on a slab in our DFT code, with a search for lower electronic states, 2 runs (108 to 113 atoms): 76 to 95 s each on 16 vCPUs (AMD EPYC, Intel Xeon).", "RPBE single point on a slab in our DFT code, with a search for lower electronic states, 2 runs (108 to 113 atoms): 73 to 122 s each on 16 vCPUs (AMD EPYC, Intel Xeon).", "searches for saddles and their ends with a learned potential, and not DFT (113 atoms): 18 s on one shared H100.", "rev-vdW-DF2 force constants of an adsorbate by finite differences in our DFT code (113 atoms): 539 s on 16 vCPUs (AMD EPYC)."]}